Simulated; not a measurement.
{"material": "amorphous Co₆₁B₃₄Fe₅", "nominal_atomic_percent": {"B": 34.0, "Co": 61.0, "Fe": 5.0}, "how_its_cells_were_made": "The learned potential PET-OMat-S 1.0 cooled 4 melts of about 100 atoms (starting temperature 2300 to 2600 K) at 64 to 71 K/ps, with its pressure corrected to DFT's, to 45% of their starting temperature, and then to 300 K in a few ps. VASP, in r²SCAN at one k-point, with collinear spin from a ferromagnetic start, then relaxed each glass's atoms and volume at 0 K. So fast a quench leaves more disorder than a real glass has, and the composition may really crystallise or unmix.", "cell": "Number 2 of 4. One cell's values scatter about the glass's.", "atoms_in_the_cell": {"B": 34, "Co": 62, "Fe": 5}, "structure": {"method": "A learned potential's quench, relaxed in r²SCAN by VASP.", "cubic_cell_side_angstrom": 9.657, "positions_angstrom": {"B": [[7.7, 3.81, 8.62], [1.96, 6.25, 6.78], [8.44, 7.07, 6.75], [5.1, 3.52, 5.5], [6.89, 9.31, 1.67], [4.79, 5.33, 7.88], [1.93, 0.71, 6.56], [9.34, 3.23, 8.08], [0.78, 1.52, 0.57], [5.29, 8.3, 7.86], [9.01, 0.5, 6.65], [3.13, 9.35, 1.46], [3.19, 7.04, 3.4], [1.74, 2.63, 6.85], [2.76, 7.59, 0.67], [1.52, 7.3, 4.21], [0.04, 5.54, 1.73], [2.01, 9.3, 7.96], [7.25, 8.52, 4.42], [7.03, 0.75, 9.62], [4.63, 0.54, 4.85], [4.41, 1.99, 9.53], [4.49, 6.0, 3.72], [0.14, 8.76, 1.95], [0.65, 3.77, 3.68], [9.26, 4.32, 5.2], [9.14, 1.46, 1.84], [2.97, 5.43, 8.19], [1.94, 2.44, 3.82], [0.22, 6.44, 7.65], [4.83, 2.64, 7.96], [5.68, 6.36, 1.43], [7.15, 3.33, 3.16], [0.69, 8.91, 3.83]], "Co": [[2.91, 9.19, 4.21], [1.98, 7.21, 8.49], [5.63, 2.31, 3.95], [7.68, 1.82, 7.61], [3.95, 7.02, 6.99], [1.96, 5.41, 0.53], [3.71, 8.97, 9.09], [3.56, 3.94, 6.87], [3.78, 3.99, 3.97], [1.75, 8.22, 6.14], [9.3, 7.18, 3.19], [4.39, 7.93, 2.05], [0.04, 8.51, 7.9], [3.94, 5.41, 1.89], [6.32, 5.24, 9.44], [8.38, 4.96, 7.02], [9.29, 4.86, 9.43], [7.68, 1.07, 5.2], [1.62, 5.47, 3.07], [5.58, 1.78, 6.28], [5.3, 5.48, 5.52], [8.89, 2.4, 3.65], [0.6, 1.24, 8.08], [7.14, 1.67, 1.98], [7.23, 3.71, 5.18], [0.34, 6.16, 5.48], [8.68, 2.27, 0.07], [6.11, 3.99, 7.31], [7.66, 3.99, 1.35], [2.91, 6.06, 5.09], [6.72, 7.55, 2.79], [8.92, 8.53, 5.44], [3.11, 1.64, 7.96], [3.94, 3.99, 9.37], [8.16, 6.89, 8.82], [8.59, 9.39, 0.5], [1.52, 3.2, 9.25], [2.69, 3.38, 1.89], [8.62, 4.91, 3.41], [1.25, 0.9, 2.55], [1.72, 3.96, 5.21], [8.44, 9.58, 3.11], [1.12, 4.61, 7.42], [6.35, 6.64, 7.34], [6.14, 9.07, 6.02], [5.11, 0.57, 1.11], [9.42, 2.67, 6.2], [5.13, 3.26, 1.83], [0.29, 7.19, 0.62], [7.46, 9.0, 7.88], [3.16, 1.91, 5.36], [7.81, 6.28, 1.35], [7.46, 6.48, 5.0], [5.89, 0.03, 3.43], [4.27, 6.58, 9.45], [1.9, 8.0, 2.35], [4.88, 7.76, 4.64], [0.8, 0.88, 4.99], [0.39, 3.49, 1.74], [2.8, 1.44, 0.68], [6.16, 5.09, 3.15], [1.38, 9.25, 0.26]], "Fe": [[3.71, 1.4, 2.94], [3.85, 9.38, 6.59], [6.27, 2.68, 9.51], [6.24, 8.06, 0.16], [5.51, 0.62, 8.3]]}}, "density": {"method": "The volume that VASP's r²SCAN gave after the learned potential's quench.", "known_error": "Against 31 measured amorphous metals it was 3% high on average, and its root-mean-square error in a change was 9%.", "g_per_cm3": 7.93}}